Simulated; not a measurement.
{"formula": "Ti2NbP", "space_group": "Pnma", "property": "Bader charges", "method": {"name": "r²SCAN, with Bader's analysis of the density", "program": "our DFT code", "known_error": "In our tests on over 100 crystals, our DFT code's and VASP's mean charges of an element differed by 0.01 e in the median, and by about 0.3 e at most, in perchlorates, where our DFT code's match a calculation with all the electrons."}, "notes": ["A Bader charge is not an oxidation state: in a salt it's usually smaller, and in an alloy it also counts how the atoms share the space.", "Our own script averages the atoms' charges, and gives any maximum of the density on a bond between two like atoms of a non-metal or metalloid to those atoms.", "Electrons between the atoms, as in an electride, count as an atom's unless the density has a maximum there."], "values": {"mean_charges_e": {"Ti": 0.94, "Nb": 0.18, "P": -2.06}, "mean_basin_volumes_Å3": {"Ti": 11.8, "Nb": 19.2, "P": 19.8}}, "structure": {"cell": {"a": 6.372, "b": 7.698, "c": 5.099}, "sites": [["Ti", "8d", 0.1908, 0.0428, 0.1309], ["Nb", "4c", 0.0228, 0.25, 0.6119], ["P", "4c", 0.3947, 0.25, 0.4048]], "relaxed_in": "r²SCAN", "starting_structure": "a calculated one from the Alexandria database"}, "ground_state": {"method": "r²SCAN", "program": "our DFT code", "energy_above_hull_meV_per_atom": 16, "magnetic_order": "none"}, "notes_on_the_results": {"notes": ["The remaining notes are on the crystal's structure and ground state.", "The crystal lies 16 meV per atom above another structure of this formula, one built by analogy with a form of HfTi₂P, in space group Cmcm."]}, "run_times": {"this_property": ["Our DFT code, r²SCAN single point with Bader charges (16 atoms, 360 k-points): 29 s on 16 vCPUs (Intel Xeon)."]}}